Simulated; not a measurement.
{"material": "amorphous SiTiO₄ on 3C-SiC", "family": "amorphous insulators on silicon, germanium and other cubic channels", "design": {"channel": "3C-SiC", "host": "Si", "guest": "Ti", "share": 0.5, "nitrogen": 0}, "what": "one periodic stack of amorphous SiTiO₄ and 3C-SiC(001), with two interfaces", "formula": "Ti15C60O80Si85", "method": "A stack is periodic, with two abrupt interfaces on 3C-SiC(001), and has no native oxide, interlayer, hydrogen or fixed charge. Both of the channel's faces end in Si. The insulator has just enough extra anions to take the electrons of the faces' cut bonds. The insulator was melted and quenched between the faces by the learned potential PET-MAD, with every mass set to 25 u, under restraints that keep the channel whole, its back bonds free of anions, the anions apart and the film unpolarised. Then r²SCAN relaxed it for up to about eight steps at one k-point, with the channel's inner planes held, and lined up the two sides by the potentials at their atoms. The insulator's edges are medians over 6 cells of the glass alone, which PET-MAD quenched and r²SCAN relaxed. They are from PBE0 with 1/ε∞ of exact exchange, in one snapshot of PET-MAD's zero-point and 300 K vibrations. The channel's edges are HSE06's at r²SCAN's lattice, with the valence edge raised as spin–orbit coupling raises r²SCAN's. The code is our DFT code, but for the channel's lattice and spin–orbit shift and the glass's ε∞, which are VASP's.", "check_against_measurements": {"summary": "This method failed its check, against internal photoemission from one group on 12 channels and photoemission from seven groups on silicon. Between channels, a change in the insulator's conduction edge over the channel's valence edge was 0.68 eV off (root mean square), where 0.5 was allowed and predicting no change gives 0.70. A change of insulator was 0.69 eV off for electrons, against 0.64, and 0.87 for holes, against 0.92. Without silica, both were about twice as far off as predicting no change. Against internal photoemission, the conduction edges of insulators other than silica lay 0.5 eV too low on silicon, on average, and 0.5 eV too high on germanium. Barriers for holes were 0.7 eV too high on average, and Al₂O₃'s and HfO₂'s on silicon 0.9 to 2.3 eV too high. Nine of the alloy channels weren't compared, SiGe among them. The channel's gap, which the barrier for electrons subtracts, is unchecked, as are the density, the permittivity and the bonds.", "properties": {}}, "caveats": ["The potential feels no long-range field, and it sets where the ions near the interface end up, and so the interface's dipole. Melting eight pairs again in r²SCAN moved their mean barriers by up to 0.7 eV, and the standard errors leave that out.", "A stack has a gap if r²SCAN gives it over 0.3 eV at its one k-point. The others are averaged in, and the mean is unsound if they are the majority.", "By our own rule, a cell is partly crystallised if its cations' strongest Bragg peak is over half a perfect crystal's. Glassy ones have 0.15 to 0.4 of it, and some lie between.", "The hybrid's gaps of these glasses can miss those of real films by about 2 eV either way. Silica's is 9.9 eV against a measured 8.9 (Afanas'ev and Stesmans, 2000)."], "against_photoemission": "This very pair wasn't compared. In the check's SiO₂ on 3C-SiC, the insulator's conduction edge over the channel's valence edge is within 0.1 eV of one group's measured value, and the barrier for holes is 1.09 eV above what follows from that group's gap of the insulator. This design may miss by another amount.", "this_stack": {"electron_barrier_ev": 2.728, "hole_barrier_ev": 1.63, "r2scan_gap_at_one_k_point_ev": 2.389}, "mean_of_all_stacks": {"electron_barrier_ev": 1.891, "hole_barrier_ev": 2.466, "percent_with_a_gap": 100.0}, "partly_crystallised": false, "strongest_bragg_peak_of_the_cations": 0.279, "mean_atom_of_the_channel_faces": {"bonds_to_insulator_anions": 2.0, "bonds_to_insulator_cations": 0.0, "bonds_along_the_face": 0.0, "share_with_under_four_bonds": 0.0}, "largest_force_left_ev_angstrom": 0.395, "quench_ps": 13.8, "structure_from_learned_potential": {"lattice_angstrom": [[8.708, 4.354, 0.0], [-4.354, 8.708, 0.0], [0.0, 0.0, 33.144]], "sites_fractional": [["Si", 0.0022, 0.001, 0.392], ["Si", 0.2876, 0.0976, 0.3903], ["Si", 0.2136, 0.4047, 0.3909], ["Si", 0.5004, 0.4999, 0.3929], ["Si", 0.4328, 0.8173, 0.3977], ["Si", 0.7196, 0.9044, 0.3902], ["Si", 0.5779, 0.1804, 0.3974], ["Si", 0.9235, 0.3151, 0.3933], ["Si", 0.786, 0.595, 0.3904], ["Si", 0.0697, 0.6916, 0.3958], ["C", 0.2498, 0.2515, 0.359], ["C", 0.3524, 0.9467, 0.3616], ["C", 0.4501, 0.6562, 0.3636], ["C", 0.5527, 0.3438, 0.3637], ["C", 0.6512, 0.0521, 0.3607], ["C", 0.7521, 0.7495, 0.3588], ["C", 0.8509, 0.4491, 0.3594], ["C", 0.9495, 0.155, 0.362], ["C", 0.0495, 0.8465, 0.3617], ["C", 0.1486, 0.5549, 0.3619], ["Si", 0.0994, 0.2015, 0.3274], ["Si", 0.2015, 0.8956, 0.3289], ["Si", 0.3, 0.6054, 0.3294], ["Si", 0.4025, 0.2989, 0.3281], ["Si", 0.5009, 0.9998, 0.3278], ["Si", 0.5992, 0.7014, 0.328], ["Si", 0.6999, 0.3957, 0.3287], ["Si", 0.7997, 0.104, 0.3284], ["Si", 0.9015, 0.7992, 0.3272], ["Si", 0.0007, 0.5012, 0.3275], ["C", 0.15, 0.05, 0.2956], ["C", 0.45, 0.15, 0.2956], ["C", 0.35, 0.45, 0.2956], ["C", 0.65, 0.55, 0.2956], ["C", 0.55, 0.85, 0.2956], ["C", 0.85, 0.95, 0.2956], ["C", 0.75, 0.25, 0.2956], ["C", 0.05, 0.35, 0.2956], ["C", 0.95, 0.65, 0.2956], ["C", 0.25, 0.75, 0.2956], ["Si", 0.0, 0.0, 0.2627], ["Si", 0.3, 0.1, 0.2627], ["Si", 0.2, 0.4, 0.2627], ["Si", 0.5, 0.5, 0.2627], ["Si", 0.4, 0.8, 0.2627], ["Si", 0.7, 0.9, 0.2627], ["Si", 0.6, 0.2, 0.2627], ["Si", 0.9, 0.3, 0.2627], ["Si", 0.8, 0.6, 0.2627], ["Si", 0.1, 0.7, 0.2627], ["C", 0.25, 0.25, 0.2299], ["C", 0.35, 0.95, 0.2299], ["C", 0.45, 0.65, 0.2299], ["C", 0.55, 0.35, 0.2299], ["C", 0.65, 0.05, 0.2299], ["C", 0.75, 0.75, 0.2299], ["C", 0.85, 0.45, 0.2299], ["C", 0.95, 0.15, 0.2299], ["C", 0.05, 0.85, 0.2299], ["C", 0.15, 0.55, 0.2299], ["Si", 0.1, 0.2, 0.1971], ["Si", 0.2, 0.9, 0.1971], ["Si", 0.3, 0.6, 0.1971], ["Si", 0.4, 0.3, 0.1971], ["Si", 0.5, 1.0, 0.1971], ["Si", 0.6, 0.7, 0.1971], ["Si", 0.7, 0.4, 0.1971], ["Si", 0.8, 0.1, 0.1971], ["Si", 0.9, 0.8, 0.1971], ["Si", 1.0, 0.5, 0.1971], ["C", 0.15, 0.05, 0.1642], ["C", 0.45, 0.15, 0.1642], ["C", 0.35, 0.45, 0.1642], ["C", 0.65, 0.55, 0.1642], ["C", 0.55, 0.85, 0.1642], ["C", 0.85, 0.95, 0.1642], ["C", 0.75, 0.25, 0.1642], ["C", 0.05, 0.35, 0.1642], ["C", 0.95, 0.65, 0.1642], ["C", 0.25, 0.75, 0.1642], ["Si", 0.0, 0.0, 0.1314], ["Si", 0.3, 0.1, 0.1314], ["Si", 0.2, 0.4, 0.1314], ["Si", 0.5, 0.5, 0.1314], ["Si", 0.4, 0.8, 0.1314], ["Si", 0.7, 0.9, 0.1314], ["Si", 0.6, 0.2, 0.1314], ["Si", 0.9, 0.3, 0.1314], ["Si", 0.8, 0.6, 0.1314], ["Si", 0.1, 0.7, 0.1314], ["C", 0.25, 0.25, 0.0985], ["C", 0.35, 0.95, 0.0985], ["C", 0.45, 0.65, 0.0985], ["C", 0.55, 0.35, 0.0985], ["C", 0.65, 0.05, 0.0985], ["C", 0.75, 0.75, 0.0985], ["C", 0.85, 0.45, 0.0985], ["C", 0.95, 0.15, 0.0985], ["C", 0.05, 0.85, 0.0985], ["C", 0.15, 0.55, 0.0985], ["Si", 0.0996, 0.2022, 0.0665], ["Si", 0.1986, 0.9017, 0.0668], ["Si", 0.2942, 0.6003, 0.0645], ["Si", 0.397, 0.3024, 0.0655], ["Si", 0.5041, 0.0019, 0.065], ["Si", 0.6011, 0.7017, 0.0659], ["Si", 0.6976, 0.3988, 0.0656], ["Si", 0.7942, 0.1001, 0.0646], ["Si", 0.9003, 0.8005, 0.066], ["Si", 0.0042, 0.5008, 0.0646], ["C", 0.1475, 0.0523, 0.0351], ["C", 0.449, 0.1528, 0.0335], ["C", 0.3402, 0.451, 0.0298], ["C", 0.6486, 0.5507, 0.0339], ["C", 0.5567, 0.8523, 0.0306], ["C", 0.847, 0.9497, 0.0329], ["C", 0.7404, 0.2486, 0.0297], ["C", 0.0507, 0.3484, 0.0315], ["C", 0.9545, 0.6519, 0.0315], ["C", 0.2462, 0.7544, 0.0328], ["Si", 0.9938, 0.018, 0.0029], ["Si", 0.3009, 0.0881, 0.0036], ["Si", 0.1994, 0.3677, 0.9944], ["Si", 0.4943, 0.514, 0.0017], ["Si", 0.3995, 0.8025, 0.0022], ["Si", 0.7183, 0.8733, 0.9967], ["Si", 0.5754, 0.226, 0.9962], ["Si", 0.8965, 0.3009, 0.0007], ["Si", 0.8036, 0.5874, 0.002], ["Si", 0.0909, 0.7375, 0.9984], ["O", 0.5703, 0.3134, 0.4955], ["Si", 0.4706, 0.1634, 0.7272], ["O", 0.8121, 0.6124, 0.7301], ["O", 0.0886, 0.1529, 0.6408], ["O", 0.1903, 0.0087, 0.8091], ["O", 0.3657, 0.829, 0.4426], ["Ti", 0.1839, 0.9081, 0.5572], ["O", 0.3968, 0.2298, 0.6869], ["O", 0.1561, 0.594, 0.7479], ["O", 0.1572, 0.3447, 0.7895], ["Si", 0.3121, 0.8997, 0.8193], ["O", 0.9219, 0.6385, 0.4159], ["O", 0.6448, 0.5508, 0.4155], ["Ti", 0.1983, 0.1773, 0.7755], ["O", 0.0876, 0.5804, 0.5591], ["O", 0.3071, 0.7733, 0.7046], ["O", 0.0921, 0.8581, 0.7462], ["O", 0.2633, 0.771, 0.5211], ["O", 0.1517, 0.217, 0.7233], ["Ti", 0.1662, 0.4083, 0.5747], ["O", 0.4999, 0.8755, 0.9203], ["O", 0.2376, 0.2953, 0.5338], ["Ti", 0.7118, 0.7492, 0.7467], ["Ti", 0.8216, 0.4965, 0.7762], ["Si", 0.4803, 0.9201, 0.6065], ["O", 0.6657, 0.2898, 0.5767], ["O", 0.0607, 0.5799, 0.8842], ["Si", 0.6803, 0.7016, 0.8432], ["O", 0.5523, 0.5557, 0.5442], ["O", 0.0382, 0.8833, 0.9778], ["O", 0.8292, 0.4376, 0.5137], ["O", 0.957, 0.5396, 0.8109], ["O", 0.2277, 0.0191, 0.5071], ["Ti", 0.6574, 0.4079, 0.5345], ["O", 0.0931, 0.4951, 0.4824], ["O", 0.9584, 0.1114, 0.7794], ["O", 0.2609, 0.368, 0.6167], ["O", 0.4476, 0.6592, 0.9777], ["Si", 0.1597, 0.5579, 0.9223], ["O", 0.82, 0.8866, 0.7614], ["O", 0.3184, 0.7849, 0.7837], ["O", 0.0756, 0.3531, 0.415], ["O", 0.8603, 0.9495, 0.4152], ["O", 0.5465, 0.8045, 0.515], ["Si", 0.0017, 0.1662, 0.6006], ["Si", 0.4445, 0.8647, 0.6989], ["O", 0.7234, 0.9625, 0.9554], ["Si", 0.9657, 0.6457, 0.8487], ["O", 0.316, 0.5763, 0.9081], ["Si", 0.7075, 0.1292, 0.5716], ["Ti", 0.1278, 0.6735, 0.4906], ["O", 0.1468, 0.7223, 0.4377], ["O", 0.2927, 0.8167, 0.8619], ["O", 0.028, 0.2054, 0.491], ["O", 0.3334, 0.9504, 0.5841], ["Ti", 0.7745, 0.2038, 0.7692], ["O", 0.6229, 0.0787, 0.8839], ["Ti", 0.9547, 0.3715, 0.4781], ["Si", 0.1525, 0.1622, 0.5203], ["O", 0.5783, 0.7747, 0.7091], ["Ti", 0.4113, 0.7299, 0.8943], ["O", 0.5422, 0.379, 0.9762], ["Si", 0.5941, 0.0108, 0.9274], ["Si", 0.6122, 0.1547, 0.4865], ["O", 0.4816, 0.0561, 0.4896], ["Ti", 0.9865, 0.9253, 0.7863], ["O", 0.443, 0.9978, 0.7271], ["O", 0.148, 0.4302, 0.6854], ["O", 0.8503, 0.4461, 0.9773], ["O", 0.7621, 0.7105, 0.5617], ["O", 0.8102, 0.6439, 0.8677], ["O", 0.2574, 0.2202, 0.9768], ["O", 0.354, 0.4529, 0.4158], ["O", 0.1464, 0.0503, 0.4147], ["O", 0.6894, 0.8654, 0.8427], ["O", 0.4555, 0.9824, 0.8248], ["Ti", 0.95, 0.708, 0.5607], ["O", 0.7221, 0.1083, 0.5218], ["O", 0.4224, 0.1475, 0.4149], ["O", 0.454, 0.9245, 0.6533], ["O", 0.5393, 0.652, 0.8637], ["O", 0.7576, 0.7225, 0.9766], ["O", 0.6918, 0.0995, 0.8069], ["O", 0.3831, 0.2063, 0.767], ["O", 0.5909, 0.0289, 0.5893], ["Ti", 0.3998, 0.8928, 0.4928], ["O", 0.6373, 0.1882, 0.7301], ["O", 0.1319, 0.6718, 0.9563], ["O", 0.849, 0.101, 0.596], ["O", 0.9844, 0.7707, 0.5097], ["O", 0.5437, 0.1365, 0.956], ["O", 0.9983, 0.7965, 0.8301], ["O", 0.0457, 0.8367, 0.5879], ["O", 0.6629, 0.1526, 0.4392], ["O", 0.5239, 0.7668, 0.5935], ["O", 0.9116, 0.3654, 0.7448], ["Si", 0.5979, 0.7125, 0.5531], ["O", 0.1456, 0.4212, 0.9503], ["O", 0.6817, 0.649, 0.796], ["Ti", 0.219, 0.2719, 0.6693], ["Ti", 0.0975, 0.4154, 0.7396], ["O", 0.5868, 0.8567, 0.4155], ["O", 0.9479, 0.1579, 0.9774], ["O", 0.3423, 0.9443, 0.9799], ["O", 0.0858, 0.0882, 0.5619], ["Si", 0.2169, 0.7465, 0.7455], ["Si", 0.6113, 0.0106, 0.8391], ["O", 0.7155, 0.3593, 0.7939], ["O", 0.0019, 0.3232, 0.5837], ["O", 0.8397, 0.3325, 0.4349]]}, "structure_after_r2scan": {"lattice_angstrom": [[8.708, 4.354, 0.0], [-4.354, 8.708, 0.0], [0.0, 0.0, 33.144]], "sites_fractional": [["Si", 0.0001, 0.0002, 0.3925], ["Si", 0.2878, 0.0961, 0.3919], ["Si", 0.217, 0.4061, 0.3907], ["Si", 0.5033, 0.4975, 0.3927], ["Si", 0.4289, 0.7997, 0.3974], ["Si", 0.715, 0.9042, 0.3921], ["Si", 0.5779, 0.1793, 0.3987], ["Si", 0.9237, 0.3153, 0.395], ["Si", 0.7879, 0.594, 0.3914], ["Si", 0.0675, 0.6973, 0.394], ["C", 0.2511, 0.25, 0.3597], ["C", 0.3501, 0.9412, 0.3637], ["C", 0.4534, 0.6512, 0.3621], ["C", 0.554, 0.3411, 0.3642], ["C", 0.6492, 0.0501, 0.3617], ["C", 0.7491, 0.7497, 0.3604], ["C", 0.8512, 0.4481, 0.3603], ["C", 0.9485, 0.1557, 0.363], ["C", 0.0444, 0.8491, 0.3603], ["C", 0.1501, 0.5565, 0.362], ["Si", 0.0993, 0.2015, 0.3281], ["Si", 0.1995, 0.8954, 0.3291], ["Si", 0.3006, 0.6045, 0.3289], ["Si", 0.4029, 0.2979, 0.3284], ["Si", 0.4995, 0.998, 0.3288], ["Si", 0.6002, 0.7007, 0.3278], ["Si", 0.7007, 0.3952, 0.329], ["Si", 0.7988, 0.1036, 0.329], ["Si", 0.8981, 0.7998, 0.3273], ["Si", 0.0008, 0.501, 0.3278], ["C", 0.15, 0.05, 0.2956], ["C", 0.45, 0.15, 0.2956], ["C", 0.35, 0.45, 0.2956], ["C", 0.65, 0.55, 0.2956], ["C", 0.55, 0.85, 0.2956], ["C", 0.85, 0.95, 0.2956], ["C", 0.75, 0.25, 0.2956], ["C", 0.05, 0.35, 0.2956], ["C", 0.95, 0.65, 0.2956], ["C", 0.25, 0.75, 0.2956], ["Si", 0.0, 0.0, 0.2627], ["Si", 0.3, 0.1, 0.2627], ["Si", 0.2, 0.4, 0.2627], ["Si", 0.5, 0.5, 0.2627], ["Si", 0.4, 0.8, 0.2627], ["Si", 0.7, 0.9, 0.2627], ["Si", 0.6, 0.2, 0.2627], ["Si", 0.9, 0.3, 0.2627], ["Si", 0.8, 0.6, 0.2627], ["Si", 0.1, 0.7, 0.2627], ["C", 0.25, 0.25, 0.2299], ["C", 0.35, 0.95, 0.2299], ["C", 0.45, 0.65, 0.2299], ["C", 0.55, 0.35, 0.2299], ["C", 0.65, 0.05, 0.2299], ["C", 0.75, 0.75, 0.2299], ["C", 0.85, 0.45, 0.2299], ["C", 0.95, 0.15, 0.2299], ["C", 0.05, 0.85, 0.2299], ["C", 0.15, 0.55, 0.2299], ["Si", 0.1, 0.2, 0.1971], ["Si", 0.2, 0.9, 0.1971], ["Si", 0.3, 0.6, 0.1971], ["Si", 0.4, 0.3, 0.1971], ["Si", 0.5, 1.0, 0.1971], ["Si", 0.6, 0.7, 0.1971], ["Si", 0.7, 0.4, 0.1971], ["Si", 0.8, 0.1, 0.1971], ["Si", 0.9, 0.8, 0.1971], ["Si", 1.0, 0.5, 0.1971], ["C", 0.15, 0.05, 0.1642], ["C", 0.45, 0.15, 0.1642], ["C", 0.35, 0.45, 0.1642], ["C", 0.65, 0.55, 0.1642], ["C", 0.55, 0.85, 0.1642], ["C", 0.85, 0.95, 0.1642], ["C", 0.75, 0.25, 0.1642], ["C", 0.05, 0.35, 0.1642], ["C", 0.95, 0.65, 0.1642], ["C", 0.25, 0.75, 0.1642], ["Si", 0.0, 0.0, 0.1314], ["Si", 0.3, 0.1, 0.1314], ["Si", 0.2, 0.4, 0.1314], ["Si", 0.5, 0.5, 0.1314], ["Si", 0.4, 0.8, 0.1314], ["Si", 0.7, 0.9, 0.1314], ["Si", 0.6, 0.2, 0.1314], ["Si", 0.9, 0.3, 0.1314], ["Si", 0.8, 0.6, 0.1314], ["Si", 0.1, 0.7, 0.1314], ["C", 0.25, 0.25, 0.0985], ["C", 0.35, 0.95, 0.0985], ["C", 0.45, 0.65, 0.0985], ["C", 0.55, 0.35, 0.0985], ["C", 0.65, 0.05, 0.0985], ["C", 0.75, 0.75, 0.0985], ["C", 0.85, 0.45, 0.0985], ["C", 0.95, 0.15, 0.0985], ["C", 0.05, 0.85, 0.0985], ["C", 0.15, 0.55, 0.0985], ["Si", 0.1, 0.2015, 0.0664], ["Si", 0.1988, 0.901, 0.0667], ["Si", 0.2948, 0.6, 0.0646], ["Si", 0.3977, 0.3014, 0.0655], ["Si", 0.5043, 0.0013, 0.0649], ["Si", 0.6016, 0.701, 0.0658], ["Si", 0.6979, 0.3976, 0.0655], ["Si", 0.7945, 0.0995, 0.0647], ["Si", 0.9011, 0.7998, 0.0657], ["Si", 0.0046, 0.5004, 0.0646], ["C", 0.1476, 0.0511, 0.0353], ["C", 0.4498, 0.1515, 0.0337], ["C", 0.3413, 0.4499, 0.0308], ["C", 0.6499, 0.5493, 0.0344], ["C", 0.5573, 0.8519, 0.0311], ["C", 0.8473, 0.9491, 0.0334], ["C", 0.7405, 0.2473, 0.03], ["C", 0.0513, 0.3481, 0.0319], ["C", 0.9565, 0.6509, 0.0315], ["C", 0.2471, 0.7538, 0.0332], ["Si", 0.994, 0.016, 0.0034], ["Si", 0.301, 0.0876, 0.004], ["Si", 0.2018, 0.3686, 0.9957], ["Si", 0.4956, 0.5113, 0.0026], ["Si", 0.4005, 0.8017, 0.0026], ["Si", 0.7186, 0.8724, 0.9976], ["Si", 0.5762, 0.2229, 0.9962], ["Si", 0.8971, 0.2998, 0.0013], ["Si", 0.8045, 0.5865, 0.0025], ["Si", 0.0945, 0.7358, 0.9983], ["O", 0.5923, 0.2993, 0.5016], ["Si", 0.5231, 0.1383, 0.7235], ["O", 0.849, 0.6013, 0.7277], ["O", 0.1346, 0.1216, 0.6408], ["O", 0.2221, 0.9954, 0.8046], ["O", 0.3838, 0.7469, 0.443], ["Ti", 0.2349, 0.9076, 0.5487], ["O", 0.4503, 0.2046, 0.6838], ["O", 0.1922, 0.5749, 0.7443], ["O", 0.2137, 0.3275, 0.7878], ["Si", 0.3371, 0.8812, 0.8164], ["O", 0.9261, 0.6364, 0.4162], ["O", 0.6457, 0.5497, 0.4161], ["Ti", 0.2682, 0.1631, 0.7739], ["O", 0.1463, 0.5641, 0.5702], ["O", 0.3356, 0.7606, 0.7019], ["O", 0.1166, 0.8358, 0.7442], ["O", 0.3519, 0.773, 0.5164], ["O", 0.2083, 0.1853, 0.7231], ["Ti", 0.2136, 0.3869, 0.5778], ["O", 0.5038, 0.8686, 0.9217], ["O", 0.2724, 0.2922, 0.532], ["Ti", 0.7408, 0.7319, 0.7444], ["Ti", 0.8725, 0.4814, 0.7715], ["Si", 0.5226, 0.9192, 0.603], ["O", 0.7304, 0.2874, 0.579], ["O", 0.085, 0.5798, 0.884], ["Si", 0.7061, 0.6911, 0.841], ["O", 0.6194, 0.5471, 0.5505], ["O", 0.0374, 0.8806, 0.9787], ["O", 0.8725, 0.4421, 0.5133], ["O", 0.9927, 0.5307, 0.8105], ["O", 0.2515, 0.024, 0.5008], ["Ti", 0.7059, 0.3944, 0.5356], ["O", 0.1382, 0.5238, 0.4788], ["O", 0.9773, 0.0968, 0.7795], ["O", 0.3196, 0.3256, 0.6159], ["O", 0.4498, 0.6565, 0.9799], ["Si", 0.1779, 0.5606, 0.9233], ["O", 0.8436, 0.874, 0.7598], ["O", 0.3457, 0.7663, 0.7812], ["O", 0.0805, 0.3568, 0.4156], ["O", 0.8578, 0.9484, 0.416], ["O", 0.64, 0.7694, 0.5081], ["Si", 0.0478, 0.1444, 0.6008], ["Si", 0.4772, 0.8444, 0.6952], ["O", 0.7262, 0.9606, 0.9563], ["Si", 0.9913, 0.6393, 0.8475], ["O", 0.3367, 0.5741, 0.9104], ["Si", 0.7542, 0.1238, 0.5727], ["Ti", 0.2092, 0.6923, 0.4788], ["O", 0.1418, 0.7626, 0.4324], ["O", 0.31, 0.8025, 0.8591], ["O", 0.0557, 0.2228, 0.4916], ["O", 0.3818, 0.95, 0.5786], ["Ti", 0.8061, 0.18, 0.7695], ["O", 0.6322, 0.0661, 0.8838], ["Ti", 0.9939, 0.3884, 0.4757], ["Si", 0.1829, 0.1623, 0.5177], ["O", 0.6069, 0.7494, 0.7062], ["Ti", 0.4313, 0.722, 0.8921], ["O", 0.5419, 0.3763, 0.9772], ["Si", 0.5978, 0.0054, 0.9277], ["Si", 0.6376, 0.1452, 0.4888], ["O", 0.5247, 0.0237, 0.4927], ["Ti", 0.0124, 0.9115, 0.7837], ["O", 0.4813, 0.9756, 0.7249], ["O", 0.2027, 0.3987, 0.6827], ["O", 0.8511, 0.4449, 0.9783], ["O", 0.8394, 0.707, 0.562], ["O", 0.8355, 0.6342, 0.866], ["O", 0.2574, 0.2207, 0.9781], ["O", 0.3571, 0.4528, 0.4157], ["O", 0.144, 0.0509, 0.415], ["O", 0.7163, 0.8558, 0.8422], ["O", 0.4802, 0.9631, 0.823], ["Ti", 0.03, 0.7029, 0.5629], ["O", 0.7575, 0.1043, 0.5224], ["O", 0.4233, 0.144, 0.4171], ["O", 0.4883, 0.9026, 0.6496], ["O", 0.5636, 0.6456, 0.8621], ["O", 0.7571, 0.7215, 0.9777], ["O", 0.7098, 0.0962, 0.8085], ["O", 0.4494, 0.1949, 0.7645], ["O", 0.6293, 0.0408, 0.5924], ["Ti", 0.4922, 0.8445, 0.4853], ["O", 0.6893, 0.1555, 0.7258], ["O", 0.1459, 0.6776, 0.9561], ["O", 0.8946, 0.0799, 0.5954], ["O", 0.0935, 0.7796, 0.5148], ["O", 0.547, 0.1334, 0.9556], ["O", 0.022, 0.7911, 0.8287], ["O", 0.1181, 0.836, 0.5883], ["O", 0.6682, 0.1562, 0.4399], ["O", 0.59, 0.7784, 0.5869], ["O", 0.9692, 0.356, 0.7412], ["Si", 0.6773, 0.7028, 0.5527], ["O", 0.1542, 0.4273, 0.9519], ["O", 0.714, 0.6378, 0.7942], ["Ti", 0.2708, 0.2391, 0.6667], ["Ti", 0.1523, 0.3919, 0.7369], ["O", 0.5781, 0.8617, 0.4195], ["O", 0.9483, 0.1567, 0.9785], ["O", 0.344, 0.9444, 0.9808], ["O", 0.1271, 0.0811, 0.5596], ["Si", 0.246, 0.7303, 0.7424], ["Si", 0.6327, 0.9978, 0.839], ["O", 0.7583, 0.3495, 0.788], ["O", 0.0482, 0.3058, 0.5878], ["O", 0.854, 0.3359, 0.4388]]}, "definitions": "The barrier for holes is the channel's valence edge less the insulator's, and that for electrons is the insulator's conduction edge less the channel's. By our own rule, the glass's valence edge passes over one filled level for every 20 anions, which in oxides usually puts it 0.2 to 0.7 eV under the highest, and with nitrogen can put it further. Its conduction edge passes over up to as many empty levels that are spread over fewer than ten atoms.", "run_times": ["r²SCAN and HSE06 on the channel's crystal in our DFT code (8 atoms): 9 s on 16 vCPUs (AMD EPYC).", "melt, quench and vibrations of the glass with PET-MAD, 6 runs (108 atoms): 1,523 to 1,794 s each on 4 vCPUs (AMD EPYC).", "r²SCAN relaxation of the glass in our DFT code, 6 runs (108 atoms): 120 to 545 s each on 16 vCPUs (AMD EPYC, Intel Xeon).", "levels of the glass in our DFT code, once with HSE06 and twice with dielectric-dependent PBE0, 6 runs (108 atoms): 301 to 599 s each on 16 vCPUs (AMD EPYC, Intel Xeon).", "melt and quench of the insulator on the channel with PET-MAD, 10 runs (240 atoms): 1,081 to 1,509 s each on 16 vCPUs (AMD EPYC).", "r²SCAN relaxation of the stack in our DFT code, 10 runs (240 atoms): 93 to 221 s each on 16 vCPUs (AMD EPYC, Intel Xeon)."]}